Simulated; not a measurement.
{"material": "amorphous B₅₀N₅₀ at 2.188 g/cm³", "family": "covalent amorphous films", "design": {"base": "B", "second": "N", "second_percent": 50, "third": null, "third_percent": 0, "fourth": null, "fourth_percent": 0, "packing": 60}, "nominal_atomic_percent": {"B": 50.0, "N": 50.0}, "method": "Learned potentials (NEPs) cooled 6 melts of about 100 atoms (starting temperature 4400 to 5100 K) at 9.7 to 180 K/ps, at the design's density. Of several coolings of each, the amorphous one of lowest energy was annealed by the learned potential PET-MAD. The amorphous ones were 5 from NEP89. r²SCAN+rVV10 then relaxed each glass's atoms at 0 K. Springs hindered gas molecules from forming while it was hot, and where there is Si they also hinder any O from bonding to C or H. The density is an input. So fast a quench leaves far more dangling bonds than a real film has, and the composition may really crystallise or unmix. VASP then calculated the cells in r²SCAN+rVV10 at one k-point, without spin. A cell counts as relaxed if no force is over 0.15 eV/Å. A learned potential proposes how the ions follow a strain or a field, and directions in which it slides are pinned. That can leave one cell's modulus a fifth too high. The moduli are Voigt's averages, an upper bound. Neighbours are counted within 0.4 Å of the sum of their covalent radii but not across four-membered rings, and their means are over the atoms other than hydrogen. The mean bond length averages each kind of bond's median, and leaves out bonds to hydrogen. The formation energy is from the elements' crystals and molecules, whose runs had their own cutoff and k-meshes, with no correction. The electrons' responses are plain r²SCAN's. The spectrum is of independent electrons on a finer mesh, with the empty bands raised by HSE06's shift. The index is at 633 nm, from ε∞ in a finite field, with that spectrum's dispersion. A defect's absorption can pull a cell's index below √ε∞.", "check_against_measurements": {"summary": "Against measurements on deposited films, at their measured densities, this method's mean error, and its root-mean-square error in a change, were: Young's modulus 15% high and 31% (9 cases, and 4 with no value); index 31% high and 76% (10 cases, and 7 with no value); dielectric constant κ 4% low and 23% (13 cases, and 1 with no value). Over amorphous materials of all sorts, they were 1% high and 2% for 50 bond lengths, and 1% high and 13% for 53 coordination numbers. The index did no better than predicting no change. No formation energy or thermal conductivity was compared.", "properties": {"Young's modulus": {"bar": "missed, with an error in a change of 31%, against a bar of 22% and 143% for predicting no change", "least_change_taken_as_resolved": "37%"}, "dielectric constant κ": {"bar": "missed, with an error in a change of 23%, against a bar of 15% and 40% for predicting no change", "least_change_taken_as_resolved": "27%"}, "mean bond length": {"bar": "missed, with an error in a change of 2.7% among films, against a bar of 2% and 22% for predicting no change", "least_change_taken_as_resolved": "4%"}, "mean coordination number": {"bar": "missed, with an error in a change of 13% (15% among films), against a bar of 10% and 69% for predicting no change", "least_change_taken_as_resolved": "17%"}}, "failed": {"refractive index": "an error in a change of 76%, against a bar of 3.5% and 18% for predicting no change"}}, "caution": "Some of these results are doubtful; see the notes after them.", "density_g_per_cm3": {"mean": 2.188, "standard_error": 0.0, "cells": 5}, "youngs_modulus_gpa": {"mean": 186.51, "standard_error": 9.149, "cells": 5}, "refractive_index": {"mean": 1.978, "standard_error": 0.02, "cells": 3}, "static_dielectric_constant": {"mean": 5.858, "standard_error": 0.271, "cells": 3}, "mean_coordination": {"mean": 3.016, "standard_error": 0.016, "cells": 5}, "mean_bond_length_angstrom": {"mean": 1.459, "standard_error": 0.004, "cells": 5}, "formation_energy_ev_per_atom": {"mean": -0.991, "standard_error": 0.017, "cells": 5}, "pressure_gpa": {"mean": -1.077, "standard_error": 1.44, "cells": 5}, "reuss_lower_bound_on_youngs_modulus_gpa": 154.517, "neighbours": {"B": {"N": {"number": 3.012, "median_distance_angstrom": 1.459}}, "N": {"B": {"number": 3.012, "median_distance_angstrom": 1.459}}}, "notes_on_the_results": {"remarks": ["1 of the 6 melts ended with crystallites or stacked layers, and is left out.", "HSE06's highest filled and lowest empty levels at Γ, which may be a defect's, lie 3.92, 3.43, 3.46 eV apart in the cells. It puts the six levels on each side of the gap 0.86 eV further apart, on average, than r²SCAN does.", "The cells' own indices are 1.944, 2.014, 1.975."]}, "run_times": ["melt and quenches on learned NEPs in LAMMPS, and an anneal on PET-MAD-S 1.6, 6 runs (100 atoms): 4,139 to 4,462 s each on 4 vCPUs (AMD EPYC).", "r²SCAN+rVV10 relaxation in VASP, 5 runs (100 atoms): 176 to 1,944 s each on 16 vCPUs (AMD EPYC, Intel Xeon).", "r²SCAN response to a field in VASP, 3 runs (100 atoms): 347 to 831 s each on 16 vCPUs (AMD EPYC).", "r²SCAN+rVV10 force constants in VASP, 3 runs (100 atoms): 440 to 761 s each on 16 vCPUs (AMD EPYC).", "r²SCAN+rVV10 elastic constants in VASP, 5 runs (100 atoms): 316 to 2,751 s each on 16 vCPUs (AMD EPYC, Intel Xeon).", "HSE06 levels in VASP, 3 runs (100 atoms): 48 to 72 s each on 16 vCPUs (AMD EPYC, Intel Xeon).", "r²SCAN optical spectrum in VASP, 3 runs (100 atoms): 239 to 310 s each on 16 vCPUs (AMD EPYC, Intel Xeon).", "r²SCAN response to a field in VASP (again, by damped steps, as the Born charges had missed their sum rule) (100 atoms): 1,350 s on 16 vCPUs (AMD EPYC)."]}